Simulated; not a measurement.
{"material": "C49-TiSi₂ on AlAs(110)", "family": "semiconductors under one contact", "design": {"semiconductor": "AlAs", "face": "(110)", "contact": "C49-TiSi2"}, "name": "C49-TiSi₂ on AlAs(110)", "semiconductor": "AlAs", "semiconductor_face": "(110)", "contact": "C49-TiSi2", "contact_structure": "C49", "contact_space_group": "Cmcm", "spin": "none, so any magnetic order is left out", "terminating_element": null, "segregated_element": null, "method": "Periodic cells of alternating semiconductor and contact, each with two interfaces and its own orientation of the contact, which takes the strain. The learned potential PET-MAD chose each cell's endings and arrangement. Our DFT code then relaxed all but the semiconductor's middle in r²SCAN (PAW, 480 eV). A barrier joins r²SCAN's Fermi level to the bulk's HSE06 band edges through the electrostatic potential in that middle, with spin–orbit coupling in the valence edge. It and the interface energy are means of the cell's two interfaces. The interface energy is against the bulk semiconductor and the strained contact, whose strain energy is the learned potential's, at the chemical potentials given, which are in the middle of any range that is left free, and against the pure element for any added atoms. That with no reservoir has each cell at the potentials that favour it least, of those that the two crystals allow. A relaxation has settled once its forces are under 0.12 eV/Å and the next step promises under 0.03 eV, or once they are under 0.35 eV/Å and two steps have gained under 0.03 eV.", "check_against_measurements": {"summary": "The calculated electron barriers were compared with 84 published values, for cleanly laid metals and a few silicides on 16 semiconductors, and their difference between two semiconductors under one contact was 0.42 eV off (root mean square), or 0.38 eV without two partly finished cases. Diamond, SiC, GaN and ZnO were then set aside, as their barriers had been 0.6 to 1.2 eV off in separate checks of changing the contact, and on the other eleven it was 0.30 eV off, against 0.58 eV for predicting none, with barriers that were 0.16 eV too low on average, and nearly 0.4 eV on ZnS, ZnTe and CdTe. The difference between two contacts on one III–V crystal was worse than predicting none, and so was that between two nitrides or other such compounds on Si or Ge. On Ge, counting a later comparison, six of the seven contacts that were calculated under 0.35 eV measure 0.49 to 0.60. The ordered alloys, InAs, GaSb, AlSb, AlP, BP, BAs, BeTe, CdSe, the polar faces of CdS, compound contacts on any of these but Si and Ge, hole barriers, interface energies and the effect of changing the face are unchecked.", "properties": {"electron barrier": {"bar": "missed, with an error in a change of 0.42 eV, against a bar of 0.40 and 1.50 for predicting no change, once two partly finished cases are counted", "least_change_taken_as_resolved": "0.45 eV"}}, "failed": {"a barrier's change between two contacts on one III–V crystal": "an error in a change of 0.22 eV, against a bar of 0.40 and 0.17 for predicting no change", "a barrier's change between two nitrides or other such compounds on Si or Ge": "an error in a change of 0.36 eV, against a bar of 0.40 and 0.26 for predicting no change"}}, "notes": ["arsenic's chemical potential is against its layers as r²SCAN relaxed them, which lie much further apart than in grey arsenic", "every interface is clean and at 0 K; the search lets the outer 3 to 4 Å of each crystal mix, which for a reactive metal can take up most or all of the contact, as that may be only 11 Å thick", "the search is short and can miss the lowest arrangement, and the barriers have no image lowering or band bending", "the k-mesh is shifted to leave out the zone's centre, so states at a band's very edge aren't sampled; a negative barrier means that the Fermi level lies in the band, and its size is rough", "VASP supplied the band edges' small steps from the k-mesh to the true extrema, and the spin–orbit shift"], "electron_barrier_eV": 0.65, "hole_barrier_eV": 1.35, "hse06_band_gap_eV": 1.99, "interface_energy_J_per_m2": 1.42, "interface_energy_with_no_reservoir_J_per_m2": 1.76, "values_are": "means over the cells", "cells_without_a_result": 0, "barrier_standard_error_eV": 0.21, "barrier_standard_error_is": "from these cells' scatter", "chemical_potentials_against_the_elements_eV": {"Al": -0.63, "As": -0.63, "Ti": -0.83, "Si": -0.41}, "cells": [{"contact_face": "(001)", "contact_strains_percent": [2.2, -6.5], "area_angstrom2": 45.6, "formula": "Al29As28Si34Ti19", "electron_barrier_eV": 0.44, "hole_barrier_eV": 1.55, "interface_energy_J_per_m2": 1.33, "rough_electron_barriers_at_the_semiconductors_upper_and_lower_faces_from_the_field_in_its_middle_eV": [0.33, 0.55], "k_mesh": [4, 4, 1], "largest_force_eV_per_angstrom": 0.043, "relaxation_settled": true, "thickest_mixed_layer_angstrom": 0.0, "contact_atoms": 53, "contact_atoms_over_3.6_angstrom_from_the_semiconductors": 38, "structure_from_the_learned_potential": {"lattice_angstrom": [[4.014, 5.676, 0.0], [-4.014, 5.676, 0.0], [-2.011, 2.732, 44.943]], "species": ["Ti", "Si", "Ti", "Si", "Si", "Si", "Si", "Ti", "Ti", "Si", "Si", "Ti", "As", "As", "Al", "Al", "Al", "Al", "As", "As", "As", "As", "Al", "Al", "Al", "Al", "As", "As", "Al", "As", "Al", "As", "Al", "As", "Al", "As", "Al", "As", "Al", "As", "Al", "As", "Al", "As", "Al", "As", "Al", "As", "Al", "As", "Al", "As", "Al", "As", "Al", "As", "As", "As", "Al", "Al", "Al", "Al", "As", "As", "Al", "As", "Al", "As", "Al", "Si", "Ti", "Si", "Ti", "Si", "Si", "Si", "Si", "Ti", "Si", "Ti", "Ti", "Ti", "Si", "Si", "Si", "Si", "Ti", "Ti", "Si", "Si", "Si", "Si", "Ti", "Ti", "Si", "Si", "Si", "Si", "Ti", "Ti", "Si", "Si", "Si", "Si", "Ti", "Ti", "Si", "Si", "Si", "Si"], "cartesian_positions_angstrom": [[2.042, 4.266, -18.257], [-0.494, 4.063, -18.139], [-0.008, 1.353, -18.128], [0.633, 9.918, -18.11], [1.537, 6.973, -18.093], [-1.536, 7.251, -17.933], [0.56, 5.503, -16.493], [-1.964, 5.27, -16.32], [0.104, 8.094, -16.261], [3.4, 4.952, -16.24], [-1.382, 2.659, -16.194], [1.146, 3.039, -16.077], [-1.906, 7.161, -14.188], [1.929, 7.152, -14.044], [0.04, 5.553, -14.054], [0.001, 11.451, -14.026], [-1.964, 8.475, -12.04], [1.977, 8.54, -12.021], [-0.009, 9.972, -12.064], [0.02, 4.192, -12.036], [-1.99, 7.072, -10.045], [1.999, 7.103, -10.039], [0.018, 5.659, -10.023], [-0.01, 11.365, -10.022], [-1.999, 8.51, -8.022], [2.003, 8.517, -8.014], [-0.001, 9.936, -8.037], [0.005, 4.243, -8.033], [0.0, 0.0, -6.021], [-2.007, 7.095, -6.021], [0.0, 5.676, -6.021], [2.007, 7.095, -6.021], [2.007, 2.838, -4.014], [0.0, 9.934, -4.014], [2.007, 8.514, -4.014], [0.0, 4.257, -4.014], [0.0, 0.0, -2.007], [-2.007, 7.095, -2.007], [0.0, 5.676, -2.007], [2.007, 7.095, -2.007], [-2.007, 8.514, 0.0], [0.0, 9.934, 0.0], [-2.007, 2.838, 0.0], [0.0, 4.257, 0.0], [0.0, 0.0, 2.007], [-2.007, 7.095, 2.007], [0.0, 5.676, 2.007], [2.007, 7.095, 2.007], [2.007, 2.838, 4.014], [0.0, 9.934, 4.014], [-2.007, 2.838, 4.014], [0.0, 4.257, 4.014], [0.0, 0.0, 6.021], [-2.007, 7.095, 6.021], [0.0, 5.676, 6.021], [2.007, 7.095, 6.021], [-0.01, 9.934, 8.042], [0.004, 4.238, 8.042], [1.994, 8.52, 8.006], [-2.0, 8.506, 8.013], [0.012, 5.669, 10.016], [-0.032, 11.353, 10.034], [-2.016, 7.046, 10.029], [1.995, 7.113, 10.044], [1.974, 8.551, 12.02], [-0.073, 9.977, 12.065], [-1.979, 8.398, 12.05], [0.062, 4.301, 12.133], [-0.856, 5.517, 14.091], [-3.38, 5.501, 14.22], [2.105, 5.195, 14.272], [1.486, 7.849, 14.305], [0.018, 2.389, 14.335], [-1.479, 8.124, 14.437], [0.513, 4.263, 15.963], [-0.478, 9.697, 16.02], [2.663, 6.958, 16.114], [-2.023, 4.118, 16.142], [-2.536, 6.836, 16.155], [0.017, 6.988, 16.156], [0.043, 2.428, 17.898], [2.04, 5.215, 17.858], [-0.561, 5.197, 17.879], [1.448, 8.053, 17.886], [-1.46, 8.271, 17.87], [-3.484, 5.39, 17.904], [-0.005, 6.995, 19.659], [-2.012, 4.158, 19.676], [0.613, 4.178, 19.674], [2.612, 7.006, 19.666], [-2.517, 6.844, 19.662], [-0.514, 9.672, 19.673], [0.04, 2.396, 21.455], [2.05, 5.238, 21.456], [-0.564, 5.226, 21.456], [1.439, 8.046, 21.457], [-1.459, 8.241, 21.459], [-3.467, 5.416, 21.455], [-0.003, 6.997, 23.252], [-2.014, 4.157, 23.223], [0.613, 4.171, 23.243], [2.62, 7.005, 23.251], [-2.52, 6.842, 23.252], [-0.515, 9.676, 23.245], [0.047, 2.416, 25.045], [2.041, 5.219, 25.062], [-0.568, 5.174, 25.022], [1.461, 8.071, 25.017], [-1.476, 8.27, 25.034], [-3.465, 5.396, 25.023]]}, "structure_relaxed_in_r2scan": {"lattice_angstrom": [[4.014, 5.676, 0.0], [-4.014, 5.676, 0.0], [-2.045, 2.759, 44.983]], "species": ["Ti", "Si", "Ti", "Si", "Si", "Si", "Si", "Ti", "Ti", "Si", "Si", "Ti", "As", "As", "Al", "Al", "Al", "Al", "As", "As", "As", "As", "Al", "Al", "Al", "Al", "As", "As", "Al", "As", "Al", "As", "Al", "As", "Al", "As", "Al", "As", "Al", "As", "Al", "As", "Al", "As", "Al", "As", "Al", "As", "Al", "As", "Al", "As", "Al", "As", "Al", "As", "As", "As", "Al", "Al", "Al", "Al", "As", "As", "Al", "As", "Al", "As", "Al", "Si", "Ti", "Si", "Ti", "Si", "Si", "Si", "Si", "Ti", "Si", "Ti", "Ti", "Ti", "Si", "Si", "Si", "Si", "Ti", "Ti", "Si", "Si", "Si", "Si", "Ti", "Ti", "Si", "Si", "Si", "Si", "Ti", "Ti", "Si", "Si", "Si", "Si", "Ti", "Ti", "Si", "Si", "Si", "Si"], "cartesian_positions_angstrom": [[2.095, 4.226, -18.245], [-0.458, 4.031, -18.093], [0.027, 1.319, -18.129], [0.68, 9.893, -18.086], [1.579, 6.958, -18.071], [-1.508, 7.242, -17.93], [0.602, 5.492, -16.489], [-1.898, 5.272, -16.31], [0.139, 8.046, -16.249], [3.465, 4.937, -16.232], [-1.357, 2.632, -16.208], [1.159, 3.036, -16.071], [-1.893, 7.146, -14.17], [1.837, 7.18, -14.004], [0.054, 5.494, -14.06], [-0.061, 11.549, -14.067], [-1.965, 8.491, -12.054], [1.931, 8.579, -12.011], [-0.042, 10.034, -12.083], [0.001, 4.176, -12.006], [-1.997, 7.08, -10.046], [1.967, 7.123, -10.028], [0.005, 5.652, -10.029], [-0.033, 11.388, -10.04], [-2.006, 8.509, -8.035], [1.989, 8.524, -8.02], [-0.013, 9.952, -8.036], [-0.004, 4.247, -8.019], [0.0, 0.0, -6.021], [-2.007, 7.095, -6.021], [0.0, 5.676, -6.021], [2.007, 7.095, -6.021], [2.007, 2.838, -4.014], [0.0, 9.934, -4.014], [2.007, 8.514, -4.014], [0.0, 4.257, -4.014], [0.0, 0.0, -2.007], [-2.007, 7.095, -2.007], [0.0, 5.676, -2.007], [2.007, 7.095, -2.007], [-2.007, 8.514, 0.0], [0.0, 9.934, 0.0], [-2.007, 2.838, 0.0], [0.0, 4.257, 0.0], [0.0, 0.0, 2.007], [-2.007, 7.095, 2.007], [0.0, 5.676, 2.007], [2.007, 7.095, 2.007], [2.007, 2.838, 4.014], [0.0, 9.934, 4.014], [-2.007, 2.838, 4.014], [0.0, 4.257, 4.014], [0.0, 0.0, 6.021], [-2.007, 7.095, 6.021], [0.0, 5.676, 6.021], [2.007, 7.095, 6.021], [-0.024, 9.955, 8.026], [-0.006, 4.242, 8.033], [1.975, 8.528, 8.016], [-2.003, 8.509, 8.022], [-0.01, 5.668, 10.022], [-0.047, 11.398, 10.015], [-2.02, 7.065, 10.015], [1.961, 7.13, 10.033], [1.907, 8.569, 12.026], [-0.109, 10.024, 12.02], [-1.978, 8.422, 12.049], [0.025, 4.263, 12.103], [-0.82, 5.448, 14.12], [-3.376, 5.492, 14.232], [2.127, 5.178, 14.27], [1.487, 7.822, 14.278], [0.048, 2.384, 14.329], [-1.446, 8.117, 14.413], [0.542, 4.257, 15.958], [-0.463, 9.678, 15.981], [2.669, 6.963, 16.078], [-1.999, 4.085, 16.136], [-2.526, 6.828, 16.114], [0.036, 6.968, 16.133], [0.052, 2.426, 17.888], [2.05, 5.229, 17.851], [-0.553, 5.18, 17.869], [1.452, 8.031, 17.885], [-1.444, 8.258, 17.856], [-3.466, 5.368, 17.88], [0.007, 6.971, 19.674], [-1.997, 4.133, 19.686], [0.623, 4.181, 19.677], [2.627, 7.013, 19.671], [-2.51, 6.834, 19.661], [-0.504, 9.67, 19.67], [0.044, 2.41, 21.478], [2.05, 5.247, 21.479], [-0.56, 5.202, 21.477], [1.449, 8.028, 21.477], [-1.453, 8.226, 21.471], [-3.455, 5.397, 21.474], [0.004, 6.973, 23.268], [-2.004, 4.138, 23.256], [0.622, 4.172, 23.277], [2.638, 7.016, 23.287], [-2.513, 6.834, 23.291], [-0.509, 9.668, 23.276], [0.055, 2.43, 25.103], [2.042, 5.233, 25.103], [-0.559, 5.166, 25.067], [1.46, 8.048, 25.048], [-1.457, 8.259, 25.084], [-3.453, 5.385, 25.087]]}}, {"contact_face": "(001)", "contact_strains_percent": [2.7, -6.9], "area_angstrom2": 91.1, "formula": "Al55As56Si68Ti37", "electron_barrier_eV": 0.85, "hole_barrier_eV": 1.14, "interface_energy_J_per_m2": 1.51, "rough_electron_barriers_at_the_semiconductors_upper_and_lower_faces_from_the_field_in_its_middle_eV": [0.67, 1.03], "k_mesh": [4, 2, 1], "largest_force_eV_per_angstrom": 0.091, "relaxation_settled": true, "thickest_mixed_layer_angstrom": 0.0, "contact_atoms": 105, "contact_atoms_over_3.6_angstrom_from_the_semiconductors": 83, "structure_from_the_learned_potential": {"lattice_angstrom": [[4.014, 5.676, 0.0], [-12.041, 5.676, 0.0], [-2.666, 2.695, 44.508]], "species": ["Ti", "Ti", "Ti", "Ti", "Si", "Si", "Si", "Si", "Si", "Si", "Si", "Si", "Si", "Ti", "Si", "Si", "Ti", "Ti", "Ti", "Si", "Si", "Si", "Al", "As", "As", "As", "As", "Al", "Al", "As", "As", "As", "Al", "Al", "Al", "As", "Al", "Al", "Al", "Al", "Al", "As", "As", "As", "As", "Al", "As", "Al", "As", "Al", "As", "Al", "As", "Al", "As", "Al", "As", "Al", "As", "Al", "As", "Al", "As", "Al", "As", "Al", "As", "Al", "As", "Al", "As", "Al", "As", "Al", "As", "Al", "As", "Al", "As", "Al", "As", "Al", "As", "Al", "As", "Al", "As", "Al", "As", "Al", "As", "Al", "As", "Al", "As", "Al", "As", "Al", "As", "Al", "As", "As", "As", "As", "As", "Al", "Al", "Al", "Al", "Al", "Al", "As", "Al", "As", "Al", "As", "As", "Al", "Al", "As", "As", "Al", "Al", "As", "As", "As", "As", "Al", "As", "Al", "Al", "As", "Al", "Ti", "Si", "Si", "Si", "Ti", "Si", "Si", "Ti", "Si", "Ti", "Ti", "Si", "Si", "Si", "Ti", "Si", "Si", "Si", "Ti", "Si", "Ti", "Si", "Ti", "Ti", "Ti", "Ti", "Ti", "Si", "Si", "Si", "Si", "Si", "Si", "Si", "Si", "Ti", "Ti", "Ti", "Ti", "Si", "Si", "Si", "Si", "Si", "Si", "Si", "Si", "Ti", "Ti", "Ti", "Ti", "Si", "Si", "Si", "Si", "Si", "Si", "Si", "Si", "Ti", "Ti", "Ti", "Ti", "Si", "Si", "Si", "Si", "Si", "Si", "Si", "Si", "Ti", "Ti", "Ti", "Ti", "Si", "Si", "Si", "Si", "Si", "Si", "Si", "Si"], "cartesian_positions_angstrom": [[0.541, 1.301, -15.877], [-2.492, 2.708, -15.869], [-5.53, 4.129, -15.793], [-8.514, 5.556, -15.789], [-6.224, 6.885, -15.767], [-9.225, 8.335, -15.746], [2.255, 5.863, -15.75], [-0.703, 7.195, -15.723], [-6.738, 10.04, -15.702], [-3.761, 8.621, -15.669], [-0.285, 3.894, -15.661], [-3.244, 5.273, -15.659], [-2.173, 7.845, -14.048], [1.568, 4.063, -14.052], [-8.218, 11.015, -14.051], [0.864, 6.654, -13.961], [-4.496, 6.677, -13.979], [-7.446, 8.193, -13.965], [-1.434, 5.339, -13.936], [-9.871, 6.948, -13.916], [-5.171, 9.339, -13.858], [-6.766, 5.568, -13.814], [-2.257, 2.695, -12.258], [-3.784, 4.696, -12.178], [-8.158, 9.852, -12.022], [-7.789, 4.394, -12.002], [-0.144, 4.01, -12.004], [-5.691, 3.107, -11.882], [-10.104, 8.268, -11.845], [-6.001, 7.279, -10.264], [-2.103, 1.379, -10.126], [-1.895, 7.184, -10.009], [-0.048, 5.584, -10.038], [-4.007, 5.88, -10.026], [-8.11, 11.334, -10.002], [-10.052, 6.965, -9.872], [-7.882, 5.767, -9.93], [-5.998, 8.451, -8.113], [-2.052, 2.814, -8.064], [-1.948, 8.568, -7.988], [-10.06, 8.532, -7.974], [-3.978, 4.331, -8.069], [-8.033, 9.898, -8.026], [-0.035, 4.222, -8.013], [-8.011, 4.24, -8.017], [-8.028, 5.676, -6.021], [-6.021, 7.095, -6.021], [-4.014, 5.676, -6.021], [-2.007, 7.095, -6.021], [-12.041, 5.676, -6.021], [-10.034, 7.095, -6.021], [0.0, 5.676, -6.021], [-2.007, 1.419, -6.021], [-6.021, 8.514, -4.014], [-8.028, 4.257, -4.014], [-6.021, 2.838, -4.014], [-4.014, 4.257, -4.014], [-10.034, 8.514, -4.014], [-8.028, 9.934, -4.014], [-2.007, 2.838, -4.014], [0.0, 4.257, -4.014], [-8.028, 5.676, -2.007], [-6.021, 7.095, -2.007], [-4.014, 5.676, -2.007], [-2.007, 7.095, -2.007], [0.0, 0.0, -2.007], [-10.034, 7.095, -2.007], [0.0, 5.676, -2.007], [-2.007, 1.419, -2.007], [-6.021, 8.514, 0.0], [-8.028, 4.257, 0.0], [-6.021, 2.838, 0.0], [-4.014, 4.257, 0.0], [-10.034, 8.514, 0.0], [-8.028, 9.934, 0.0], [-2.007, 2.838, 0.0], [0.0, 4.257, 0.0], [-8.028, 5.676, 2.007], [-6.021, 7.095, 2.007], [-4.014, 5.676, 2.007], [-2.007, 7.095, 2.007], [-12.041, 5.676, 2.007], [-10.034, 7.095, 2.007], [0.0, 5.676, 2.007], [-2.007, 1.419, 2.007], [-6.021, 8.514, 4.014], [-8.028, 4.257, 4.014], [-6.021, 2.838, 4.014], [-4.014, 4.257, 4.014], [2.007, 2.838, 4.014], [-8.028, 9.934, 4.014], [-2.007, 2.838, 4.014], [0.0, 4.257, 4.014], [-8.028, 5.676, 6.021], [-6.021, 7.095, 6.021], [-4.014, 5.676, 6.021], [-2.007, 7.095, 6.021], [-12.041, 5.676, 6.021], [-10.034, 7.095, 6.021], [0.0, 5.676, 6.021], [-2.007, 1.419, 6.021], [-8.01, 9.928, 8.027], [0.002, 4.245, 8.031], [-8.034, 4.275, 8.052], [-4.033, 4.254, 8.069], [-2.022, 2.857, 7.994], [-10.016, 8.517, 8.007], [-2.035, 8.522, 8.007], [-6.004, 8.5, 8.037], [-7.985, 11.363, 10.012], [-0.062, 5.678, 10.011], [-2.022, 1.373, 9.972], [-8.008, 5.68, 10.076], [-2.054, 7.071, 10.002], [-4.033, 5.635, 10.111], [-10.015, 7.122, 10.021], [-5.998, 7.095, 10.083], [-1.968, 2.758, 11.94], [-10.018, 8.617, 11.964], [-7.994, 9.992, 12.025], [-0.049, 4.312, 12.073], [-2.032, 8.395, 12.042], [-5.992, 8.563, 12.055], [-7.961, 4.276, 12.109], [-4.051, 4.168, 12.192], [-10.032, 7.182, 13.885], [-2.152, 6.837, 13.941], [0.199, 5.842, 14.033], [-1.669, 1.426, 14.022], [-8.006, 5.826, 14.07], [-7.735, 11.145, 14.218], [-6.088, 7.422, 14.236], [-4.986, 5.176, 14.333], [-2.145, 4.187, 14.406], [-0.106, 4.019, 15.886], [-9.506, 8.254, 15.947], [-2.917, 2.245, 16.047], [-4.125, 7.924, 16.073], [-5.916, 3.611, 16.093], [-8.92, 4.841, 16.123], [-7.132, 9.213, 16.15], [-3.461, 5.341, 16.203], [2.131, 5.324, 16.199], [-1.141, 6.671, 16.287], [-10.574, 5.642, 17.721], [-5.918, 7.917, 17.842], [-7.423, 4.229, 17.857], [-2.087, 4.018, 17.889], [-1.335, 1.466, 17.863], [0.221, 5.315, 17.893], [-4.407, 2.867, 17.912], [-8.242, 6.824, 17.911], [-8.836, 9.59, 17.944], [0.889, 2.622, 17.976], [-2.892, 6.81, 17.982], [-5.15, 5.378, 18.077], [-4.152, 8.092, 19.742], [-7.116, 9.464, 19.74], [1.929, 5.262, 19.73], [-1.088, 6.664, 19.726], [-6.458, 6.702, 19.75], [-9.413, 8.139, 19.729], [-0.367, 3.908, 19.728], [-3.359, 5.276, 19.754], [-8.942, 5.004, 19.646], [0.168, 0.738, 19.695], [-2.827, 2.163, 19.682], [-5.885, 3.553, 19.743], [-8.179, 6.812, 21.541], [0.876, 2.563, 21.526], [-2.121, 3.968, 21.542], [-5.151, 5.39, 21.523], [-5.889, 8.18, 21.538], [-8.884, 9.605, 21.534], [0.158, 5.357, 21.532], [-2.866, 6.772, 21.53], [-7.441, 4.243, 21.508], [-10.425, 5.645, 21.511], [-1.377, 1.398, 21.517], [-4.386, 2.814, 21.522], [-4.124, 8.088, 23.326], [-7.132, 9.508, 23.333], [1.906, 5.256, 23.339], [-1.106, 6.674, 23.325], [-6.408, 6.715, 23.334], [-9.414, 8.143, 23.337], [-0.366, 3.89, 23.339], [-3.385, 5.305, 23.332], [-8.891, 4.992, 23.331], [0.156, 0.735, 23.335], [-2.849, 2.152, 23.332], [-5.876, 3.575, 23.319], [-8.169, 6.808, 25.131], [0.877, 2.549, 25.139], [-2.131, 3.97, 25.134], [-5.154, 5.393, 25.123], [-5.874, 8.191, 25.135], [-8.881, 9.604, 25.139], [0.144, 5.372, 25.139], [-2.864, 6.792, 25.128], [-7.424, 4.23, 25.138], [-10.424, 5.641, 25.155], [-1.381, 1.392, 25.15], [-4.397, 2.812, 25.133], [-4.122, 8.079, 26.948], [-7.117, 9.479, 26.948], [1.909, 5.245, 26.936], [-1.122, 6.683, 26.957], [-6.418, 6.729, 26.924], [-9.414, 8.138, 26.94], [-0.357, 3.892, 26.923], [-3.388, 5.332, 26.908], [-8.89, 4.98, 26.962], [0.156, 0.72, 26.962], [-2.856, 2.139, 26.951], [-5.877, 3.572, 26.913]]}, "structure_relaxed_in_r2scan": {"lattice_angstrom": [[4.014, 5.676, 0.0], [-12.041, 5.676, 0.0], [-2.662, 2.669, 44.55]], "species": ["Ti", "Ti", "Ti", "Ti", "Si", "Si", "Si", "Si", "Si", "Si", "Si", "Si", "Si", "Ti", "Si", "Si", "Ti", "Ti", "Ti", "Si", "Si", "Si", "Al", "As", "As", "As", "As", "Al", "Al", "As", "As", "As", "Al", "Al", "Al", "As", "Al", "Al", "Al", "Al", "Al", "As", "As", "As", "As", "Al", "As", "Al", "As", "Al", "As", "Al", "As", "Al", "As", "Al", "As", "Al", "As", "Al", "As", "Al", "As", "Al", "As", "Al", "As", "Al", "As", "Al", "As", "Al", "As", "Al", "As", "Al", "As", "Al", "As", "Al", "As", "Al", "As", "Al", "As", "Al", "As", "Al", "As", "Al", "As", "Al", "As", "Al", "As", "Al", "As", "Al", "As", "Al", "As", "As", "As", "As", "As", "Al", "Al", "Al", "Al", "Al", "Al", "As", "Al", "As", "Al", "As", "As", "Al", "Al", "As", "As", "Al", "Al", "As", "As", "As", "As", "Al", "As", "Al", "Al", "As", "Al", "Ti", "Si", "Si", "Si", "Ti", "Si", "Si", "Ti", "Si", "Ti", "Ti", "Si", "Si", "Si", "Ti", "Si", "Si", "Si", "Ti", "Si", "Ti", "Si", "Ti", "Ti", "Ti", "Ti", "Ti", "Si", "Si", "Si", "Si", "Si", "Si", "Si", "Si", "Ti", "Ti", "Ti", "Ti", "Si", "Si", "Si", "Si", "Si", "Si", "Si", "Si", "Ti", "Ti", "Ti", "Ti", "Si", "Si", "Si", "Si", "Si", "Si", "Si", "Si", "Ti", "Ti", "Ti", "Ti", "Si", "Si", "Si", "Si", "Si", "Si", "Si", "Si", "Ti", "Ti", "Ti", "Ti", "Si", "Si", "Si", "Si", "Si", "Si", "Si", "Si"], "cartesian_positions_angstrom": [[0.523, 1.316, -15.86], [-2.492, 2.724, -15.846], [-5.515, 4.131, -15.768], [-8.529, 5.579, -15.76], [-6.226, 6.864, -15.755], [-9.239, 8.337, -15.746], [2.255, 5.867, -15.75], [-0.705, 7.203, -15.726], [-6.746, 10.038, -15.688], [-3.753, 8.623, -15.655], [-0.257, 3.94, -15.704], [-3.232, 5.317, -15.687], [-2.156, 7.831, -14.042], [1.554, 4.085, -14.046], [-8.242, 10.978, -14.054], [0.862, 6.665, -13.97], [-4.487, 6.68, -14.002], [-7.465, 8.173, -13.954], [-1.431, 5.323, -13.956], [-9.907, 6.974, -13.931], [-5.179, 9.317, -13.872], [-6.764, 5.604, -13.773], [-2.262, 2.719, -12.262], [-3.814, 4.701, -12.16], [-8.102, 9.822, -12.0], [-7.818, 4.383, -11.99], [-0.151, 4.001, -12.0], [-5.722, 3.111, -11.874], [-10.083, 8.301, -11.826], [-5.992, 7.276, -10.238], [-2.101, 1.376, -10.135], [-1.903, 7.185, -10.002], [-0.054, 5.585, -10.047], [-4.003, 5.875, -10.012], [-8.105, 11.338, -10.008], [-10.04, 6.962, -9.871], [-7.878, 5.771, -9.93], [-6.0, 8.449, -8.11], [-2.05, 2.807, -8.072], [-1.95, 8.567, -7.993], [-10.058, 8.532, -7.984], [-3.975, 4.325, -8.059], [-8.03, 9.903, -8.022], [-0.036, 4.223, -8.016], [-8.015, 4.24, -8.011], [-8.028, 5.676, -6.021], [-6.021, 7.095, -6.021], [-4.014, 5.676, -6.021], [-2.007, 7.095, -6.021], [-12.041, 5.676, -6.021], [-10.034, 7.095, -6.021], [0.0, 5.676, -6.021], [-2.007, 1.419, -6.021], [-6.021, 8.514, -4.014], [-8.028, 4.257, -4.014], [-6.021, 2.838, -4.014], [-4.014, 4.257, -4.014], [-10.034, 8.514, -4.014], [-8.028, 9.934, -4.014], [-2.007, 2.838, -4.014], [0.0, 4.257, -4.014], [-8.028, 5.676, -2.007], [-6.021, 7.095, -2.007], [-4.014, 5.676, -2.007], [-2.007, 7.095, -2.007], [0.0, 0.0, -2.007], [-10.034, 7.095, -2.007], [0.0, 5.676, -2.007], [-2.007, 1.419, -2.007], [-6.021, 8.514, 0.0], [-8.028, 4.257, 0.0], [-6.021, 2.838, 0.0], [-4.014, 4.257, 0.0], [-10.034, 8.514, 0.0], [-8.028, 9.934, 0.0], [-2.007, 2.838, 0.0], [0.0, 4.257, 0.0], [-8.028, 5.676, 2.007], [-6.021, 7.095, 2.007], [-4.014, 5.676, 2.007], [-2.007, 7.095, 2.007], [-12.041, 5.676, 2.007], [-10.034, 7.095, 2.007], [0.0, 5.676, 2.007], [-2.007, 1.419, 2.007], [-6.021, 8.514, 4.014], [-8.028, 4.257, 4.014], [-6.021, 2.838, 4.014], [-4.014, 4.257, 4.014], [2.007, 2.838, 4.014], [-8.028, 9.934, 4.014], [-2.007, 2.838, 4.014], [0.0, 4.257, 4.014], [-8.028, 5.676, 6.021], [-6.021, 7.095, 6.021], [-4.014, 5.676, 6.021], [-2.007, 7.095, 6.021], [-12.041, 5.676, 6.021], [-10.034, 7.095, 6.021], [0.0, 5.676, 6.021], [-2.007, 1.419, 6.021], [-8.01, 9.936, 8.028], [-0.003, 4.254, 8.032], [-8.036, 4.282, 8.047], [-4.033, 4.254, 8.052], [-2.021, 2.853, 8.002], [-10.02, 8.523, 8.011], [-2.037, 8.522, 8.015], [-6.006, 8.504, 8.039], [-7.98, 11.36, 10.033], [-0.066, 5.688, 10.026], [-2.014, 1.367, 9.962], [-8.016, 5.69, 10.077], [-2.059, 7.084, 10.003], [-4.029, 5.634, 10.096], [-10.02, 7.137, 10.019], [-5.997, 7.096, 10.067], [-1.977, 2.754, 11.923], [-10.03, 8.633, 11.97], [-7.986, 9.982, 12.038], [-0.058, 4.333, 12.086], [-2.04, 8.407, 12.056], [-5.982, 8.557, 12.048], [-7.968, 4.296, 12.104], [-4.038, 4.154, 12.141], [-10.048, 7.171, 13.858], [-2.221, 6.855, 13.957], [0.192, 5.863, 14.06], [-1.656, 1.436, 13.984], [-8.016, 5.848, 14.085], [-7.745, 11.151, 14.241], [-6.072, 7.39, 14.208], [-4.945, 5.156, 14.29], [-2.174, 4.198, 14.436], [-0.142, 3.962, 15.91], [-9.506, 8.314, 15.89], [-2.917, 2.231, 16.034], [-4.118, 7.945, 16.058], [-5.922, 3.635, 16.042], [-8.951, 4.847, 16.119], [-7.128, 9.193, 16.111], [-3.496, 5.307, 16.202], [2.092, 5.339, 16.173], [-1.121, 6.662, 16.266], [-10.581, 5.636, 17.7], [-5.912, 7.948, 17.848], [-7.426, 4.223, 17.834], [-2.1, 4.023, 17.897], [-1.325, 1.444, 17.839], [0.209, 5.304, 17.888], [-4.411, 2.868, 17.89], [-8.251, 6.83, 17.856], [-8.831, 9.587, 17.904], [0.891, 2.627, 17.959], [-2.867, 6.79, 17.951], [-5.172, 5.392, 18.039], [-4.141, 8.067, 19.73], [-7.112, 9.459, 19.733], [1.942, 5.237, 19.721], [-1.085, 6.661, 19.728], [-6.465, 6.717, 19.734], [-9.414, 8.164, 19.719], [-0.359, 3.906, 19.73], [-3.386, 5.295, 19.745], [-8.936, 5.02, 19.628], [0.171, 0.742, 19.684], [-2.826, 2.169, 19.67], [-5.889, 3.571, 19.717], [-8.183, 6.831, 21.538], [0.876, 2.567, 21.536], [-2.124, 3.991, 21.535], [-5.161, 5.41, 21.536], [-5.881, 8.161, 21.54], [-8.864, 9.588, 21.54], [0.175, 5.341, 21.537], [-2.853, 6.763, 21.532], [-7.444, 4.24, 21.498], [-10.425, 5.64, 21.507], [-1.38, 1.39, 21.515], [-4.388, 2.812, 21.515], [-4.119, 8.074, 23.339], [-7.122, 9.492, 23.348], [1.917, 5.228, 23.346], [-1.097, 6.651, 23.338], [-6.423, 6.738, 23.347], [-9.418, 8.161, 23.354], [-0.376, 3.895, 23.345], [-3.393, 5.321, 23.337], [-8.885, 4.996, 23.341], [0.158, 0.734, 23.347], [-2.848, 2.153, 23.338], [-5.876, 3.576, 23.328], [-8.173, 6.828, 25.164], [0.87, 2.563, 25.164], [-2.134, 3.984, 25.151], [-5.16, 5.41, 25.138], [-5.862, 8.172, 25.156], [-8.868, 9.588, 25.167], [0.16, 5.334, 25.16], [-2.854, 6.77, 25.137], [-7.425, 4.229, 25.166], [-10.425, 5.633, 25.186], [-1.382, 1.378, 25.177], [-4.391, 2.809, 25.156], [-4.11, 8.056, 26.965], [-7.113, 9.46, 26.986], [1.912, 5.222, 26.978], [-1.116, 6.655, 26.968], [-6.415, 6.736, 26.96], [-9.427, 8.152, 26.978], [-0.375, 3.88, 26.96], [-3.393, 5.338, 26.937], [-8.883, 4.992, 27.005], [0.159, 0.723, 27.018], [-2.851, 2.142, 26.985], [-5.864, 3.583, 26.946]]}}], "notes_on_the_results": {"notes": ["the search could add or remove atoms at the chemical potentials given, as if from a reservoir, and the interface energy includes what that gained; had the two crystals been their only source, with pure elements left over, the same cells would give 1.76 J/m², or less if those elements reacted in turn"]}, "run_times": ["structure search with the learned potential PET-MAD, 2 runs (110 to 216 atoms): 611 to 1,182 s each on 16 vCPUs (AMD EPYC).", "r²SCAN relaxation in our DFT code, 2 runs (110 to 216 atoms): 112 to 291 s each on 16 vCPUs (AMD EPYC).", "r²SCAN single point in our DFT code (110 atoms): 269 s on 16 vCPUs (AMD EPYC).", "r²SCAN single point in our DFT code (216 atoms): 112 s on 60 vCPUs (Intel Xeon)."]}